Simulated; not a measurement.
{"formula": "Bi2ZnB2O7", "space_group": "Pba2", "property": "the band gap in LAK, TASK, mTASK or HLE17, semilocal stand-ins for a hybrid", "method": {"name": "a meta-GGA made for gaps, starting from the crystal as relaxed in r²SCAN", "program": "VASP 6.6.1", "settings": {"functional": "mTASK"}, "run_in": "mTASK", "in_general": "Each meta-GGA is self-consistent on the ground state's structure and magnetic order, without spin–orbit coupling. In our tests against measured gaps, mean errors for s–p semiconductors and wide-gap insulators were: TASK +0.1 and −0.5 eV, mTASK +0.4 and +0.5, LAK −0.2 and −2.4, HLE17 −0.3 and −1.7, and r²SCAN −0.6 and −2.5. All were low for oxides with empty d shells, and TASK averaged −0.7 in oxides and fluorides. VASP gives the levels, and our own scripts find the band edges. Any check in GPAW calls Libxc through a wrapper of our own for LAK and HLE17, and makes some of its PAW files afresh.", "caveats": ["With Tl, Pb or Bi, mTASK's gaps lay 1.0 eV over the measured ones on average in our six tests, partly for want of spin–orbit coupling."]}, "notes": ["With Tl, Pb or Bi, mTASK's gaps lay 1.0 eV over the measured ones on average in our six tests, partly for want of spin–orbit coupling."], "structure": {"cell": {"a": 10.831, "b": 11.009, "c": 4.903}, "sites": [["Bi", "4c", 0.0155, 0.1873, 0.0023], ["Bi", "4c", 0.1801, 0.5326, 0], ["Zn", "4c", 0.2411, 0.2597, 0.5111], ["B", "4c", 0.015, 0.6271, 0.4575], ["B", "4c", 0.1159, 0.9802, 0.4974], ["O", "2a", 0, 0, 0.622], ["O", "2b", 0, 0.5, 0.3675], ["O", "4c", 0.0212, 0.6411, 0.7533], ["O", "4c", 0.0861, 0.2981, 0.3336], ["O", "4c", 0.1306, 0.672, 0.3158], ["O", "4c", 0.1346, 0.0234, 0.2424], ["O", "4c", 0.198, 0.9158, 0.6453], ["O", "4c", 0.2, 0.175, 0.8443]], "relaxed_in": "r²SCAN", "starting_structure": "a measured one from the Crystallography Open Database"}, "values": {"band_gap_in_mTASK_in_eV": 4.14, "excess_of_the_least_direct_gap_over_the_band_gap_in_mTASK_in_eV": 0.24}, "notes_on_the_results": {"notes": ["Band gap in mTASK, by VASP, on the structure that r²SCAN gave: 4.14 eV, indirect, from Γ to the zone-boundary point k = (0, 0, 0.5). The least direct gap is 4.39 eV, at the zone-boundary point k = (0, 0, 0.5). Here k is in the reciprocal axes of the conventional cell.", "Band gap in r²SCAN itself, by our DFT code in the ground state: 2.96 eV, indirect, from Γ to the zone-boundary point k = (0, 0, 0.5)."]}, "run_times": {"this_calculation": ["VASP, mTASK ground state and band-edge search (48 atoms, 16 k-points): 52 min on 16 vCPUs (AMD EPYC)."]}}